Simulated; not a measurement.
{"formula": "LaMnIrGe2", "space_group": "I-4m2", "property": "relaxed structure and formation energy", "method": {"name": "r²SCAN", "program": "dft", "known_error": "On magnetic metals in our tests, it missed measured formation enthalpies by 0.08 eV per atom and volumes by 2% on average. Its competing phases and elements may have used any of our builds. Put on one zero, their energies agreed within 0.13 meV per atom in nine of ten, but about one magnetic run in fifty ended in another state."}, "notes": ["A learned potential took the relaxation's first steps, and DFT finished it. No distortion of lower symmetry was looked for, except any that an order of spins or orbitals brings, so the crystal may be unstable against one.", "The values with spin–orbit coupling rest on a further run, with no atom moved and the spins started along c. All the others leave it out.", "The hull is built from a list of measured and predicted phases of these elements, in the same method. Most of those were relaxed by a learned potential and then loosely by DFT, which in a few left the potential's cell as it was.", "In our tests the cohesive energies of 22 transition metals missed by 0.4 eV per atom on average, and a compound carries its elements' errors in proportion.", "The states at the Fermi level are averaged over about 0.1 eV.", "The formation energy is relative to double hcp La, antiferromagnetic δ-Mn (lower in r²SCAN than its usual form), fcc Ir and diamond Ge.", "Our list of phases has no other structure of this formula, so none was compared.", "r²SCAN can give a metal moments that are too large, or that the real one lacks, and can choose the wrong order."], "caution": "Some of these results are doubtful; see the notes after them.", "structure": {"cell": {"a": 4.147, "c": 10.955}, "sites": [["La", "2a", 0, 0, 0], ["Mn", "2c", 0, 0.5, 0.25], ["Ir", "2d", 0, 0.5, 0.75], ["Ge", "4e", 0, 0, 0.3793]], "relaxed_in": "r²SCAN", "before_relaxation": {"source": "a calculated one from the Alexandria database", "space_group": "I-4m2", "cell": {"a": 4.18, "c": 10.803}, "sites": [["La", "2a", 0, 0, 0], ["Mn", "2c", 0, 0.5, 0.25], ["Ir", "2d", 0, 0.5, 0.75], ["Ge", "4e", 0, 0, 0.3776]]}}, "values": {"formation_energy_eV_per_atom": -0.775, "energy_above_hull_meV_per_atom": 0, "cohesive_energy_eV_per_atom": 5.18, "band_gap_eV": 0.0, "states_at_fermi_level_per_eV_per_atom": 0.4, "unenhanced_sommerfeld_coefficient_mJ_per_K2_per_mol_of_atoms": 0.94, "density_g_per_cm3": 9.37, "volume_Å3_per_atom": 18.84, "magnetic_order": "antiferromagnetic", "kind_of_order_is_decided_in_this_method": true, "net_moment_μB_per_formula_unit": 0.0, "formation_energy_with_spin_orbit_eV_per_atom": -0.77, "band_gap_with_spin_orbit_eV": 0.0, "states_at_fermi_level_with_spin_orbit_per_eV_per_atom": 0.42, "dimensions_of_bonding": 3, "is_polar": false, "nearest_neighbours_Å": {"Ir–Ge": 2.51, "Mn–Ge": 2.51, "La–Ge": 3.22}, "neighbours": {"La": "8 Ge at 3.22 Å, 4 Mn at 3.43 Å and 4 Ir at 3.43 Å", "Mn": "4 Ge at 2.51 Å, 4 Ir at 2.93 Å and 4 La at 3.43 Å", "Ir": "4 Ge at 2.51 Å, 4 Mn at 2.93 Å and 4 La at 3.43 Å", "Ge": "2 Mn at 2.51 Å, 2 Ir at 2.51 Å, 1 Ge at 2.64 Å and 4 La at 3.22 Å"}, "lowest_mixture_of_other_formulas": [{"formula": "LaIrGe2", "space_group": "Cmcm", "share_of_atoms": 0.64, "formation_energy_eV_per_atom": -0.896, "structure_is_by_analogy": true}, {"formula": "LaMn2Ge2", "space_group": "I4/mmm", "share_of_atoms": 0.2, "formation_energy_eV_per_atom": -0.653, "structure_is_from": "the Materials Project"}, {"formula": "Mn3Ir", "space_group": "Pm-3m", "share_of_atoms": 0.16, "formation_energy_eV_per_atom": -0.363, "structure_is_by_analogy": true}], "energy_above_that_mixture_meV_per_atom": -13}, "notes_on_the_results": {"notes": ["The relaxed crystal is itself among the listed phases, one from Alexandria.", "In its magnetic order, a distortion shifts atoms by up to 0.01 Å, which is averaged out in the structure that is given."]}, "run_times": {"relaxation_and_ground_state": ["The learned potential PET-OMat, first guess at the structure, which DFT may not use (5 atoms): 11 s on 4 vCPUs (AMD EPYC).", "r²SCAN single point, 6 runs (spin-polarised): from 11 s (5 atoms, 128 k-points) to 34 s (10 atoms, 256 k-points, light settings) on 4 vCPUs (AMD EPYC), summing to 2.0 min.", "r²SCAN single point, 3 runs (10 atoms, spin-polarised): from 16 s (288 k-points, light settings) to 21 s (480 k-points) on 16 vCPUs (AMD EPYC), summing to 55 s.", "r²SCAN relaxation (5 atoms, 400 k-points, spin-polarised, 6 steps): 33 s on 4 vCPUs (AMD EPYC).", "r²SCAN relaxation, 2 runs (spin-polarised): 12 s (5 atoms, 864 k-points, 4 steps) and 28 s (10 atoms, 240 k-points, 6 steps) on 16 vCPUs (AMD EPYC).", "r²SCAN single point with band energies (10 atoms, 480 k-points, bands at 314 k-points, spin-polarised): 56 s on 16 vCPUs (AMD EPYC).", "r²SCAN single point with density of states (10 atoms, 135 k-points, 1,080-point k-mesh for the density of states, spin-polarised): 27 s on 16 vCPUs (AMD EPYC).", "r²SCAN+SOC single point with density of states (10 atoms, 135 k-points, 1,080-point k-mesh for the density of states): 69 s on 16 vCPUs (AMD EPYC).", "Together these used 77 vCPU-minutes."]}}